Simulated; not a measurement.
{"material": "amorphous SiO₂/largely crystalline HfO₂ with an oxide layer of 75% Ti and 25% Sr", "family": "dipole layers between amorphous silica and largely crystalline hafnia", "design": {"dopant": "Ti", "codopant": "Sr", "share": 25}, "added_cations_1e14_per_cm2": {"Sr": 1.81, "Ti": 5.44}, "method": "Learned potentials made this structure. NEP89 quenched the two films, and PET-MAD relaxed them, and then, with every mass set to 25 u, melted the middle of the stack at 5000 K, held it at 3200 K for 4.5 ps, cooled it to 1400 K in 9 ps and then to 100 K, and relaxed it. r²SCAN at 500 eV (PAW, Γ point, dipole correction) then relaxed it for up to 12 steps, towards 0.12 eV/Å. Atoms tagged 0 stayed where the potentials put them, and those tagged 2 moved as one body. The undoped stacks' and crystalline oxides' values were calculated beforehand in the DFT code, with the same PAW files. A threshold shift is the vacuum step of a blank, which is the same stack with a layer of HfO₂, less this stack's.", "check_against_measurements": "This method missed its check: for six elements, differences between mean shifts were 0.32 V off, where 0.25 was allowed and predicting no change gives 0.44. That supports a large change's direction, and not its size. The other quantities are unchecked. Measured with Sr alone, in other stacks: the most negative of five caps of unknown dose (Kirsch et al., Applied Physics Letters, 2008), whose shifts were 0.25 to 0.6 V in size (Sivasubramani et al., VLSI Symposium 2007). Measured with Ti alone, in other stacks: about +0.25 V for 1 nm of its oxide (Maeng et al., Applied Physics Letters 96, 082905, 2010).", "limits": "There is no silicon channel, gate metal or fixed charge, and the layer was put at the interface by hand. The potentials have no explicit long-range electrostatics. PET-MAD's energies favour large dipoles more than r²SCAN's do, so it probably exaggerates differences between layers. The slab's free faces can set its gap. The melt's height is fixed by an assumed volume for each oxide, which the added thickness mostly repeats.", "note": "This is one small glass. Its step scatters from glass to glass by 0.6 to 1.2 V, depending on the layer, so only the mean of many is a prediction. A state's shares are as the DFT code divides it among the atoms, and another division would give other shares.", "zero_of_the_shifts": "The blank only adds HfO₂ to HfO₂, which should shift nothing, yet its vacuum step lies 0.26 ± 0.05 V from that of the stack with no layer, for an unknown cause. So the zero of these shifts is unsure by about that much, and those from the blank were mostly more negative than the measured ones.", "threshold_shift_of_all_cells_V": {"mean": -0.443, "standard_error": 0.079, "cells": 128, "mean_from_the_stack_with_no_layer": -0.178}, "r2SCAN": {"vacuum_step_hafnia_less_silica_eV": -1.657, "slab_gap_eV": 2.732, "highest_filled_state_shares": {"Si": 0.06, "O": 0.93, "Hf": 0.0, "Sr": 0.01, "Ti": 0.0}, "lowest_empty_state_shares": {"Si": 0.01, "O": 0.2, "Hf": 0.0, "Sr": 0.01, "Ti": 0.78}, "threshold_shift_V": -0.121, "largest_force_left_eV_per_angstrom": 0.101, "dopants": {"Sr": {"effective_coordination_number": 5.42, "oxygen_bond_angstrom": 2.511, "share_of_its_oxygens_on_Si": 0.55, "share_of_its_oxygens_on_Hf": 0.18}, "Ti": {"effective_coordination_number": 4.17, "oxygen_bond_angstrom": 1.843, "share_of_its_oxygens_on_Si": 0.29, "share_of_its_oxygens_on_Hf": 0.43}}, "Si_O_Si_bridges": 44, "oxygens_on_one_Si": 8, "O_O_bonds": 0}, "structure_from_the_learned_potentials": {"cell_angstrom": [10.5, 10.5, 29.0], "elements": "Si O O Si O O O O O O O O O O Si O O O O Si O Si O Si O O O Si O O Si O Si Si O O O O O Si O O Si Si Si Si Si O O O O O O Si Si O O O Si Si Si Si O O O O O O Si Si O O O O O Hf O O Hf Hf O O O Hf Hf O Hf O Hf O O Hf O O O O O O O O O O Hf Hf O Hf O Hf Hf Hf O O Hf O O O O O O O O Hf O O O O O O Hf O O Hf O Hf Hf O Hf O Hf Hf Hf O O O O O O Sr O Ti O O O Ti O O O Ti Ti Ti Ti O Sr O O O", "tags": "0110000011001011011111110101001001100110111010111110011011000011000001101222211212122212221112222212212111211111211122111211212112221111222121221111111111111111111111", "positions_angstrom": [[5.218, 5.362, 7.99], [1.152, 6.651, 12.236], [8.791, 1.36, 10.592], [4.324, 3.213, 6.101], [1.137, 1.319, 5.917], [6.629, 0.207, 6.12], [0.399, 10.289, 8.071], [4.559, 6.758, 7.431], [3.46, 3.393, 9.934], [3.264, 6.918, 13.761], [2.836, 3.386, 5.459], [2.194, 7.564, 6.647], [0.826, 8.166, 9.975], [7.838, 1.337, 8.237], [2.338, 2.468, 9.226], [8.083, 6.431, 9.467], [4.456, 1.588, 6.23], [8.892, 9.02, 9.557], [0.272, 10.368, 16.093], [9.458, 0.851, 11.936], [5.178, 5.347, 9.601], [3.922, 10.244, 9.227], [4.106, 10.068, 10.822], [6.128, 2.614, 11.878], [0.028, 6.51, 5.499], [8.442, 0.072, 12.898], [10.154, 7.907, 7.652], [0.273, 6.947, 10.927], [5.563, 3.87, 5.225], [4.366, 4.037, 7.524], [1.128, 1.589, 11.641], [4.326, 9.26, 6.278], [7.028, 4.199, 5.927], [9.152, 5.252, 9.107], [9.33, 7.405, 11.549], [3.38, 8.829, 8.643], [7.637, 2.713, 6.135], [5.501, 8.277, 14.425], [3.691, 10.069, 13.497], [1.472, 2.885, 6.196], [3.279, 5.525, 11.483], [6.895, 8.18, 11.256], [3.917, 0.449, 12.162], [0.607, 7.782, 6.329], [2.451, 5.881, 12.827], [0.201, 0.11, 6.45], [8.138, 7.801, 10.404], [5.257, 1.325, 12.308], [0.368, 0.117, 11.483], [5.231, 3.956, 11.89], [9.059, 7.363, 18.147], [1.792, 2.91, 7.787], [9.182, 0.542, 6.138], [4.287, 4.549, 10.706], [7.964, 2.257, 9.563], [9.522, 5.233, 7.548], [8.618, 3.736, 9.404], [2.872, 0.957, 9.055], [10.381, 8.952, 8.884], [7.81, 1.194, 6.635], [5.103, 0.162, 6.671], [3.623, 8.076, 7.218], [10.481, 5.611, 10.016], [6.54, 2.462, 10.312], [5.194, 0.178, 8.279], [0.514, 9.245, 5.614], [6.644, 5.122, 7.222], [0.252, 3.848, 5.723], [9.777, 5.136, 5.961], [4.402, 7.128, 14.885], [1.097, 2.446, 10.274], [8.309, 4.967, 5.239], [3.457, 3.671, 16.307], [5.472, 8.464, 21.95], [5.473, 5.745, 21.766], [1.975, 7.0, 23.347], [1.974, 5.746, 21.766], [5.492, 2.028, 18.039], [9.004, 5.93, 19.687], [5.47, 1.744, 23.339], [7.252, 9.846, 20.091], [3.72, 0.451, 23.704], [3.653, 9.864, 19.995], [7.221, 9.582, 22.236], [0.222, 4.337, 22.253], [1.969, 3.219, 21.957], [3.537, 8.687, 18.061], [7.218, 2.892, 23.773], [8.968, 1.744, 23.342], [8.971, 3.223, 21.961], [0.206, 1.909, 19.749], [3.815, 3.37, 18.289], [7.239, 1.838, 19.822], [7.22, 8.146, 23.77], [1.965, 0.496, 21.752], [8.975, 5.751, 21.772], [8.968, 0.497, 21.753], [1.973, 8.466, 21.949], [3.926, 7.146, 19.381], [0.219, 2.891, 23.775], [5.47, 0.494, 21.752], [1.815, 7.394, 18.089], [3.721, 4.334, 22.246], [1.965, 0.77, 19.682], [0.209, 4.623, 20.093], [5.561, 5.945, 19.618], [3.723, 8.148, 23.768], [2.049, 5.995, 19.641], [7.197, 3.285, 18.301], [0.215, 3.433, 18.293], [8.995, 4.521, 18.227], [1.988, 4.498, 18.342], [5.472, 6.998, 23.348], [5.517, 9.538, 18.189], [3.797, 4.666, 20.093], [1.885, 1.947, 17.817], [7.218, 0.45, 23.709], [3.725, 5.703, 23.721], [5.795, 0.688, 14.911], [8.926, 9.876, 18.108], [1.803, 9.892, 18.16], [3.722, 9.583, 22.232], [7.23, 4.579, 20.052], [7.235, 7.162, 20.016], [7.222, 5.703, 23.726], [5.112, 5.739, 15.213], [8.972, 8.469, 21.958], [0.164, 9.857, 20.121], [8.948, 0.777, 19.668], [5.472, 3.218, 21.954], [0.23, 5.704, 23.729], [1.968, 1.744, 23.34], [0.466, 3.778, 16.204], [5.444, 0.647, 19.557], [7.299, 8.474, 18.499], [0.249, 7.12, 20.041], [0.223, 9.585, 22.234], [0.217, 0.45, 23.709], [8.974, 7.001, 23.354], [0.198, 8.489, 18.595], [7.221, 4.337, 22.251], [3.658, 1.886, 19.754], [3.719, 2.892, 23.77], [0.226, 8.147, 23.768], [5.477, 4.561, 18.145], [7.882, 6.228, 15.083], [7.984, 9.976, 15.455], [9.066, 4.11, 14.568], [10.363, 2.138, 12.594], [9.102, 0.449, 16.426], [8.949, 1.933, 17.841], [3.552, 10.42, 16.461], [2.646, 1.465, 12.111], [2.039, 3.563, 15.281], [3.816, 7.965, 16.158], [7.301, 2.622, 13.012], [1.973, 4.616, 13.727], [4.624, 9.859, 15.019], [6.655, 5.648, 16.199], [1.9, 0.707, 16.423], [7.452, 1.051, 14.204], [6.323, 6.889, 17.657], [7.78, 8.141, 13.503], [7.237, 3.929, 16.331], [8.679, 1.847, 15.209], [1.978, 1.755, 14.971]]}, "structure_after_r2SCAN": {"cell_angstrom": [10.5, 10.5, 29.0], "elements": "Si O O Si O O O O O O O O O O Si O O O O Si O Si O Si O O O Si O O Si O Si Si O O O O O Si O O Si Si Si Si Si O O O O O O Si Si O O O Si Si Si Si O O O O O O Si Si O O O O O Hf O O Hf Hf O O O Hf Hf O Hf O Hf O O Hf O O O O O O O O O O Hf Hf O Hf O Hf Hf Hf O O Hf O O O O O O O O Hf O O O O O O Hf O O Hf O Hf Hf O Hf O Hf Hf Hf O O O O O O Sr O Ti O O O Ti O O O Ti Ti Ti Ti O Sr O O O", "tags": "0110000011001011011111110101001001100110111010111110011011000011000001101222211212122212221112222212212111211111211122111211212112221111222121221111111111111111111111", "positions_angstrom": [[5.218, 5.362, 7.99], [1.192, 6.628, 12.201], [8.859, 1.376, 10.552], [4.324, 3.213, 6.101], [1.137, 1.319, 5.917], [6.629, 0.207, 6.12], [0.399, 10.289, 8.071], [4.559, 6.758, 7.431], [3.551, 3.336, 9.905], [3.338, 6.853, 13.695], [2.836, 3.386, 5.459], [2.194, 7.564, 6.647], [0.842, 8.158, 9.955], [7.838, 1.337, 8.237], [2.375, 2.466, 9.212], [8.1, 6.43, 9.457], [4.456, 1.588, 6.23], [8.901, 9.027, 9.562], [0.462, 10.298, 15.949], [9.542, 0.822, 11.861], [5.236, 5.328, 9.596], [3.925, 10.241, 9.22], [4.138, 10.059, 10.808], [6.162, 2.584, 11.876], [0.028, 6.51, 5.499], [8.54, 0.019, 12.817], [10.154, 7.907, 7.652], [0.305, 6.931, 10.897], [5.563, 3.87, 5.225], [4.366, 4.037, 7.524], [1.199, 1.589, 11.615], [4.326, 9.26, 6.278], [7.028, 4.199, 5.927], [9.159, 5.247, 9.102], [9.365, 7.385, 11.518], [3.38, 8.829, 8.643], [7.637, 2.713, 6.135], [5.617, 8.206, 14.247], [3.748, 10.019, 13.474], [1.472, 2.885, 6.196], [3.311, 5.502, 11.398], [6.922, 8.165, 11.258], [3.958, 0.424, 12.154], [0.607, 7.782, 6.329], [2.504, 5.848, 12.747], [0.201, 0.11, 6.45], [8.154, 7.795, 10.391], [5.289, 1.305, 12.314], [0.454, 0.119, 11.384], [5.27, 3.932, 11.885], [9.274, 7.308, 17.998], [1.792, 2.91, 7.787], [9.182, 0.542, 6.138], [4.344, 4.511, 10.678], [7.981, 2.254, 9.554], [9.522, 5.233, 7.548], [8.611, 3.742, 9.409], [2.856, 0.937, 9.051], [10.381, 8.952, 8.884], [7.81, 1.194, 6.635], [5.103, 0.162, 6.671], [3.623, 8.076, 7.218], [10.498, 5.59, 10.004], [6.564, 2.425, 10.314], [5.194, 0.178, 8.279], [0.514, 9.245, 5.614], [6.644, 5.122, 7.222], [0.252, 3.848, 5.723], [9.777, 5.136, 5.961], [4.54, 7.065, 14.748], [1.163, 2.506, 10.292], [8.309, 4.967, 5.239], [3.656, 3.595, 16.162], [5.695, 8.434, 21.794], [5.696, 5.715, 21.61], [2.198, 6.969, 23.191], [2.197, 5.716, 21.61], [5.716, 1.979, 17.893], [9.222, 5.888, 19.528], [5.693, 1.714, 23.183], [7.47, 9.803, 19.935], [3.943, 0.421, 23.548], [3.867, 9.82, 19.842], [7.444, 9.551, 22.08], [0.445, 4.306, 22.097], [2.192, 3.189, 21.801], [3.742, 8.652, 17.944], [7.442, 2.861, 23.617], [9.192, 1.714, 23.185], [9.195, 3.192, 21.804], [0.419, 1.869, 19.624], [4.036, 3.319, 18.133], [7.46, 1.796, 19.676], [7.444, 8.115, 23.613], [2.188, 0.465, 21.596], [9.199, 5.72, 21.616], [9.192, 0.467, 21.596], [2.197, 8.436, 21.793], [4.146, 7.101, 19.243], [0.442, 2.86, 23.619], [5.693, 0.463, 21.595], [2.039, 7.341, 17.944], [3.945, 4.304, 22.09], [2.168, 0.722, 19.528], [0.434, 4.585, 19.94], [5.78, 5.903, 19.46], [3.946, 8.117, 23.612], [2.273, 5.946, 19.483], [7.416, 3.234, 18.154], [0.429, 3.381, 18.161], [9.213, 4.473, 18.081], [2.205, 4.45, 18.192], [5.696, 6.967, 23.192], [5.736, 9.49, 18.041], [4.021, 4.622, 19.936], [2.061, 1.884, 17.67], [7.442, 0.419, 23.552], [3.948, 5.672, 23.564], [5.954, 0.583, 14.827], [9.157, 9.818, 17.98], [2.0, 9.834, 18.023], [3.946, 9.552, 22.076], [7.444, 4.54, 19.894], [7.445, 7.124, 19.861], [7.446, 5.672, 23.57], [5.251, 5.681, 15.083], [9.196, 8.438, 21.802], [0.382, 9.811, 19.974], [9.167, 0.729, 19.524], [5.695, 3.188, 21.798], [0.453, 5.673, 23.573], [2.192, 1.714, 23.184], [0.649, 3.72, 16.082], [5.667, 0.602, 19.401], [7.515, 8.428, 18.343], [0.469, 7.076, 19.889], [0.447, 9.554, 22.078], [0.44, 0.419, 23.553], [9.198, 6.971, 23.198], [0.415, 8.431, 18.45], [7.444, 4.306, 22.095], [3.864, 1.834, 19.582], [3.943, 2.861, 23.613], [0.45, 8.117, 23.612], [5.692, 4.515, 17.982], [8.045, 6.151, 14.958], [8.152, 9.886, 15.389], [9.256, 4.048, 14.438], [10.426, 2.092, 12.576], [9.299, 0.38, 16.302], [9.172, 1.877, 17.702], [3.752, 10.388, 16.385], [2.704, 1.452, 12.107], [2.211, 3.505, 15.164], [4.005, 7.936, 16.027], [7.371, 2.573, 12.974], [2.056, 4.548, 13.609], [4.768, 9.769, 14.934], [6.808, 5.57, 16.064], [2.084, 0.645, 16.279], [7.583, 1.004, 14.125], [6.528, 6.843, 17.504], [7.914, 8.096, 13.458], [7.427, 3.858, 16.187], [8.85, 1.777, 15.099], [2.147, 1.703, 14.84]]}, "run_times": ["melt and quench of 2 cells with the learned potential PET-MAD, 64 runs (166 atoms): 2,059 to 6,243 s each on 4 vCPUs (AMD EPYC, Intel Xeon).", "r²SCAN relaxation, 128 runs (166 atoms): 95 to 902 s each on 16 vCPUs (AMD EPYC, Intel Xeon).", "HSE06 single point, 4 runs (166 atoms): 474 to 616 s each on 16 vCPUs (AMD EPYC)."]}